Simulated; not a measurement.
{"material": "amorphous B₀.₈Sc₀.₂O₁.₅ on 4H-SiC", "family": "amorphous insulators on GaN and silicon carbide", "design": {"channel": "4H-SiC", "host": "B", "guest": "Sc", "share": 0.2, "nitrogen": 0}, "what": "one cell of amorphous B₀.₈Sc₀.₂O₁.₅", "formula": "Sc10B40O75", "method": "Quenched from the melt with the learned potential PET-MAD, which also gave the vibrations, and relaxed with its cell in r²SCAN (our DFT code). The gap with vibrations is from one snapshot, so its difference from the gap at rest is noisy. A gap is at Γ. It passes over one filled level for every 20 anions, and up to as many empty ones that are spread over fewer than ten atoms. The optical permittivity is from r²SCAN in VASP.", "check_against_measurements": {"summary": "Barriers for holes were compared with 18 photoemission values from three groups, mostly of simple oxides on GaN. A change of insulator within one group's values was 0.63 eV off, against 1.03 eV for predicting no change, but among the metal oxides alone it was hardly better than predicting no change. Barriers for electrons failed the same check (1.6 eV off, no better than no change), and oxynitrides, the interface's own dipole and the other properties are unchecked.", "properties": {"barrier for holes": {"bar": "missed, with an error in a change of 0.63 eV, where 0.5 was allowed and predicting no change gives 1.03", "least_change_taken_as_resolved": "0.65 eV"}}, "failed": {"barrier for electrons": "an error in a change of 1.63 eV, against a bar of 0.50 and 1.60 for predicting no change"}}, "known_limit": "Against 12 measured cases on GaN and SiC, ten of this method's conduction edges were within about 0.8 eV, as often high as low. MgO's was about 3 eV too low, and that of an oxide of Al and Ti 1.5 eV too high. So a change in the barrier for electrons between insulators was no better than predicting none.", "caveats": ["By our own rule, a cell is partly crystallised if its cations' strongest Bragg peak is over half a perfect crystal's. Glassy ones have 0.15 to 0.4 of it, and some lie between.", "The hybrid's gaps of these glasses can miss those of real films by about 2 eV either way. Silica's is 9.9 eV against a measured 8.9 (Afanas'ev and Stesmans, 2000), and MgO's barriers on GaN are 2.3 eV for holes and 0.1 for electrons, against a measured 1.2 and 2.8 (Supardan and colleagues, 2019)."], "quench_ps": 13.8, "partly_crystallised": false, "density_g_cm3": 2.078, "optical_permittivity_zz": 2.411, "gap_ev": {"r2scan": 4.945, "hse06": 6.335, "dielectric_dependent_pbe0": 8.966, "dielectric_dependent_pbe0_with_vibrations": 8.633}, "cations": {"B": {"anions_around": 3.05, "median_bond_angstrom": 1.374}, "Sc": {"anions_around": 5.9, "median_bond_angstrom": 2.129}}, "largest_force_left_ev_angstrom": 0.032, "structure_from_learned_potential": {"lattice_angstrom": [[11.975, 0.0, 0.0], [0.0, 11.975, 0.0], [0.0, 0.0, 11.975]], "sites_fractional": [["Sc", 0.7203, 0.2727, 0.2209], ["O", 0.9298, 0.6327, 0.6184], ["O", 0.4991, 0.0701, 0.063], ["O", 0.2607, 0.3334, 0.4793], ["O", 0.0537, 0.5794, 0.9268], ["O", 0.2575, 0.7951, 0.6025], ["O", 0.0523, 0.0159, 0.4351], ["B", 0.6763, 0.7973, 0.6693], ["O", 0.0637, 0.5534, 0.5001], ["O", 0.7015, 0.1535, 0.7336], ["O", 0.6376, 0.8263, 0.7734], ["O", 0.116, 0.6212, 0.3127], ["O", 0.9715, 0.0464, 0.883], ["O", 0.9412, 0.9349, 0.2857], ["B", 0.0462, 0.8986, 0.7135], ["O", 0.0325, 0.8417, 0.6154], ["B", 0.0383, 0.2399, 0.2993], ["B", 0.9831, 0.1194, 0.9693], ["Sc", 0.2925, 0.9918, 0.7574], ["Sc", 0.9376, 0.6186, 0.8197], ["O", 0.7789, 0.75, 0.6609], ["B", 0.9169, 0.1438, 0.1628], ["B", 0.5752, 0.1311, 0.0083], ["B", 0.5215, 0.4993, 0.5212], ["B", 0.5614, 0.8317, 0.2055], ["Sc", 0.1616, 0.9302, 0.5265], ["B", 0.9683, 0.5347, 0.5626], ["O", 0.9576, 0.5005, 0.3416], ["O", 0.6402, 0.2104, 0.0629], ["B", 0.7716, 0.2107, 0.6631], ["B", 0.8595, 0.4115, 0.6805], ["B", 0.8517, 0.783, 0.9932], ["O", 0.7917, 0.3196, 0.6764], ["O", 0.5754, 0.5074, 0.4238], ["Sc", 0.2813, 0.5475, 0.2486], ["Sc", 0.4157, 0.7708, 0.6132], ["B", 0.1747, 0.0125, 0.1366], ["O", 0.4125, 0.0825, 0.2555], ["O", 0.6032, 0.8126, 0.5814], ["O", 0.9054, 0.1209, 0.0525], ["B", 0.4024, 0.8807, 0.9324], ["O", 0.8213, 0.1489, 0.579], ["B", 0.3645, 0.0348, 0.4964], ["O", 0.4034, 0.3095, 0.8396], ["Sc", 0.722, 0.5569, 0.3635], ["O", 0.8229, 0.1341, 0.2263], ["B", 0.75, 0.7474, 0.1759], ["O", 0.676, 0.844, 0.1806], ["O", 0.5626, 0.3055, 0.2655], ["O", 0.7802, 0.6451, 0.4887], ["B", 0.3698, 0.3658, 0.4771], ["B", 0.4241, 0.4188, 0.8664], ["O", 0.5222, 0.7342, 0.2497], ["B", 0.5039, 0.0324, 0.1769], ["B", 0.4496, 0.7248, 0.3377], ["O", 0.4908, 0.4731, 0.791], ["O", 0.0194, 0.1737, 0.2088], ["O", 0.9528, 0.2999, 0.344], ["O", 0.2509, 0.5756, 0.8886], ["B", 0.7897, 0.1094, 0.4795], ["O", 0.4488, 0.8922, 0.7334], ["O", 0.3561, 0.6672, 0.3377], ["B", 0.0707, 0.5276, 0.3753], ["B", 0.8243, 0.6776, 0.5835], ["O", 0.7387, 0.2587, 0.8973], ["O", 0.1567, 0.4424, 0.3508], ["O", 0.8703, 0.4759, 0.7688], ["O", 0.5953, 0.1177, 0.8954], ["B", 0.3213, 0.0212, 0.2891], ["B", 0.3277, 0.2306, 0.874], ["O", 0.3024, 0.02, 0.5894], ["O", 0.6995, 0.1395, 0.4178], ["O", 0.0807, 0.7979, 0.2393], ["O", 0.3231, 0.1322, 0.819], ["O", 0.5073, 0.8543, 0.9192], ["B", 0.6772, 0.1788, 0.8419], ["O", 0.7345, 0.6607, 0.2423], ["O", 0.4692, 0.0692, 0.4913], ["B", 0.5909, 0.8289, 0.4655], ["O", 0.4332, 0.6487, 0.7142], ["B", 0.4925, 0.553, 0.7118], ["O", 0.9783, 0.8689, 0.8013], ["O", 0.1428, 0.2442, 0.3469], ["B", 0.9023, 0.402, 0.3348], ["O", 0.275, 0.5646, 0.09], ["O", 0.0697, 0.1931, 0.9678], ["O", 0.6044, 0.0682, 0.2363], ["Sc", 0.1205, 0.6991, 0.5974], ["O", 0.1153, 0.6351, 0.7518], ["B", 0.9425, 0.9358, 0.8874], ["O", 0.2118, 0.0906, 0.064], ["O", 0.4433, 0.3017, 0.4122], ["B", 0.9566, 0.9921, 0.3884], ["O", 0.2425, 0.9774, 0.2214], ["O", 0.0703, 0.9636, 0.1335], ["B", 0.1849, 0.339, 0.3944], ["O", 0.131, 0.9739, 0.7128], ["O", 0.4112, 0.4551, 0.5309], ["O", 0.8507, 0.0219, 0.4288], ["O", 0.9194, 0.4355, 0.5792], ["O", 0.5641, 0.5385, 0.6197], ["O", 0.3913, 0.4648, 0.965], ["O", 0.3974, 0.4297, 0.2668], ["O", 0.6552, 0.8869, 0.3997], ["B", 0.7249, 0.274, 0.0094], ["B", 0.4702, 0.3578, 0.3073], ["O", 0.8836, 0.8933, 0.9734], ["B", 0.1423, 0.5965, 0.8605], ["B", 0.1047, 0.7355, 0.3328], ["O", 0.1218, 0.7788, 0.434], ["B", 0.533, 0.8601, 0.8023], ["O", 0.8367, 0.7595, 0.1054], ["O", 0.7885, 0.4027, 0.3201], ["O", 0.4876, 0.9132, 0.1824], ["Sc", 0.5364, 0.1542, 0.3709], ["O", 0.4852, 0.7783, 0.4402], ["O", 0.3022, 0.9993, 0.4015], ["Sc", 0.7387, 0.988, 0.291], ["B", 0.1781, 0.1773, 0.9972], ["B", 0.0329, 0.8971, 0.2198], ["O", 0.8396, 0.7062, 0.9146], ["O", 0.7814, 0.3369, 0.0816], ["B", 0.3022, 0.536, 0.9847], ["O", 0.3022, 0.9049, 0.9225], ["O", 0.2558, 0.2524, 0.9606]]}, "structure_after_r2scan": {"lattice_angstrom": [[11.824, 0.078, -0.189], [0.078, 11.977, 0.317], [-0.189, 0.317, 11.759]], "sites_fractional": [["Sc", 0.7331, 0.2887, 0.2383], ["O", 0.9219, 0.6374, 0.5706], ["O", 0.5031, 0.0331, 0.0561], ["O", 0.249, 0.3, 0.4665], ["O", 0.038, 0.5498, 0.9359], ["O", 0.2602, 0.7614, 0.6032], ["O", 0.063, 0.0146, 0.4478], ["B", 0.6829, 0.7901, 0.6873], ["O", 0.0726, 0.5393, 0.5022], ["O", 0.6919, 0.1582, 0.7283], ["O", 0.6517, 0.8071, 0.7952], ["O", 0.1215, 0.6271, 0.3151], ["O", 0.9703, 0.0558, 0.8592], ["O", 0.9456, 0.9422, 0.2938], ["B", 0.0699, 0.8895, 0.7265], ["O", 0.0456, 0.8368, 0.6289], ["B", 0.0127, 0.2571, 0.2661], ["B", 0.9734, 0.1331, 0.9404], ["Sc", 0.3231, 0.9912, 0.7747], ["Sc", 0.919, 0.6166, 0.8337], ["O", 0.7825, 0.7324, 0.6701], ["B", 0.9023, 0.1525, 0.1314], ["B", 0.5659, 0.1179, 0.0002], ["B", 0.5082, 0.459, 0.5375], ["B", 0.5803, 0.8147, 0.2271], ["Sc", 0.1768, 0.9131, 0.5354], ["B", 0.9628, 0.5332, 0.5441], ["O", 0.9614, 0.5082, 0.341], ["O", 0.6052, 0.2038, 0.058], ["B", 0.768, 0.2164, 0.6623], ["B", 0.8488, 0.4202, 0.6718], ["B", 0.8611, 0.7996, 0.0013], ["O", 0.7941, 0.3209, 0.6847], ["O", 0.5616, 0.4882, 0.4426], ["Sc", 0.286, 0.5598, 0.2534], ["Sc", 0.4225, 0.7785, 0.6251], ["B", 0.1607, 0.0255, 0.1306], ["O", 0.4126, 0.0677, 0.2454], ["O", 0.614, 0.8327, 0.5978], ["O", 0.8904, 0.1356, 0.0187], ["B", 0.4621, 0.945, 0.9774], ["O", 0.8176, 0.1586, 0.5776], ["B", 0.3848, 0.0133, 0.4966], ["O", 0.4134, 0.3216, 0.8368], ["Sc", 0.68, 0.5758, 0.359], ["O", 0.8136, 0.133, 0.2003], ["B", 0.7731, 0.7488, 0.1805], ["O", 0.6883, 0.8375, 0.1916], ["O", 0.5662, 0.3098, 0.2643], ["O", 0.7354, 0.6548, 0.4906], ["B", 0.3574, 0.3391, 0.4702], ["B", 0.4248, 0.4238, 0.8836], ["O", 0.555, 0.7149, 0.286], ["B", 0.5052, 0.0076, 0.1897], ["B", 0.461, 0.7288, 0.3582], ["O", 0.4903, 0.5031, 0.8317], ["O", 0.0042, 0.1892, 0.1785], ["O", 0.9178, 0.3197, 0.288], ["O", 0.236, 0.5614, 0.8893], ["B", 0.7947, 0.1251, 0.4731], ["O", 0.4583, 0.8682, 0.7644], ["O", 0.363, 0.6829, 0.3414], ["B", 0.0774, 0.5291, 0.3749], ["B", 0.8081, 0.6741, 0.5746], ["O", 0.7027, 0.2676, 0.8935], ["O", 0.1632, 0.4447, 0.3466], ["O", 0.8461, 0.4972, 0.7482], ["O", 0.5856, 0.107, 0.8878], ["B", 0.3163, 0.0195, 0.2885], ["B", 0.3334, 0.2391, 0.8502], ["O", 0.3423, 0.9671, 0.594], ["O", 0.7089, 0.1646, 0.4006], ["O", 0.0817, 0.806, 0.2363], ["O", 0.3359, 0.1499, 0.7853], ["O", 0.5501, 0.8788, 0.9456], ["B", 0.6594, 0.1818, 0.8347], ["O", 0.7608, 0.6503, 0.2308], ["O", 0.4835, 0.0624, 0.4861], ["B", 0.6029, 0.84, 0.4794], ["O", 0.4828, 0.6373, 0.6784], ["B", 0.5086, 0.5323, 0.7198], ["O", 0.0011, 0.8684, 0.8167], ["O", 0.1078, 0.2556, 0.3333], ["B", 0.8885, 0.427, 0.3222], ["O", 0.2675, 0.5711, 0.0919], ["O", 0.0605, 0.2063, 0.94], ["O", 0.6045, 0.0526, 0.2361], ["Sc", 0.1152, 0.6851, 0.6002], ["O", 0.0855, 0.6244, 0.7588], ["B", 0.948, 0.9443, 0.88], ["O", 0.1998, 0.101, 0.0533], ["O", 0.4326, 0.2882, 0.3981], ["B", 0.9664, 0.9997, 0.3961], ["O", 0.2254, 0.9923, 0.2257], ["O", 0.0564, 0.9754, 0.127], ["B", 0.1714, 0.3336, 0.3842], ["O", 0.1628, 0.9555, 0.7236], ["O", 0.394, 0.4211, 0.5334], ["O", 0.8592, 0.0397, 0.427], ["O", 0.9108, 0.4365, 0.5707], ["O", 0.5533, 0.4588, 0.6464], ["O", 0.3766, 0.4493, 0.9836], ["O", 0.4059, 0.444, 0.2644], ["O", 0.6692, 0.8922, 0.4074], ["B", 0.6864, 0.2759, 0.008], ["B", 0.4715, 0.3601, 0.304], ["O", 0.8787, 0.9094, 0.9625], ["B", 0.1227, 0.5764, 0.8664], ["B", 0.1027, 0.7396, 0.3338], ["O", 0.1106, 0.7788, 0.4373], ["B", 0.5516, 0.85, 0.8333], ["O", 0.8609, 0.7897, 0.1201], ["O", 0.7738, 0.434, 0.327], ["O", 0.4933, 0.8888, 0.2054], ["Sc", 0.5394, 0.1517, 0.3581], ["O", 0.4928, 0.7931, 0.4519], ["O", 0.308, 0.9952, 0.4039], ["Sc", 0.7533, 0.986, 0.2868], ["B", 0.1703, 0.185, 0.9727], ["B", 0.0287, 0.905, 0.2189], ["O", 0.8449, 0.7144, 0.9365], ["O", 0.7435, 0.3396, 0.0784], ["B", 0.2921, 0.5283, 0.9917], ["O", 0.357, 0.9514, 0.9417], ["O", 0.2527, 0.2511, 0.9306]]}, "run_times": ["r²SCAN and HSE06 on the channel's crystal in our DFT code (8 atoms): 8 s on 16 vCPUs (Intel Xeon).", "melt, quench and vibrations of the glass with PET-MAD, 6 runs (125 atoms): 2,431 to 2,560 s each on 4 vCPUs (AMD EPYC).", "r²SCAN relaxation of the glass in our DFT code, 6 runs (125 atoms): 290 to 943 s each on 16 vCPUs (AMD EPYC).", "levels of the glass in our DFT code, once with HSE06 and twice with dielectric-dependent PBE0, 6 runs (125 atoms): 259 to 428 s each on 16 vCPUs (AMD EPYC, Intel Xeon).", "melt and quench of the insulator on the channel with PET-MAD, 10 runs (295 atoms): 760 to 7,579 s each on 16 vCPUs (AMD EPYC, Intel Xeon).", "r²SCAN relaxation of the stack in our DFT code, 10 runs (391 atoms): 190 to 588 s each on 16 vCPUs (AMD EPYC, Intel Xeon)."]}